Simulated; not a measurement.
{"formula": "C5H7NO5S", "space_group": "P2_1/c", "property": "refractive index and optical absorption", "method": {"name": "r²SCAN+rVV10 by independent particles, moved to HSE06's gap, without excitons, local fields, phonons or spin–orbit coupling", "program": "dft", "known_error": "In our tests on three crystals of molecules or rare-gas atoms the refractive index was 6 to 9% too high, partly because their relaxed cells are denser than the measured ones."}, "notes": ["The onsets rest on HSE06's gap, which is too narrow in such crystals, and leave out excitons, which lower a real edge and so take back much of that error, or reverse it. In our two tests, that gap lay 0.3 and 0.4 eV above the measured edge of absorption.", "Coordinates of k are in the reciprocal axes of the conventional cell.", "The remaining notes are on the crystal's structure and ground state.", "In a crystal of molecules, the gap in r²SCAN+rVV10 was typically 35 to 45% narrower than by G₀W₀ in our tests."], "caution": "Some of these results are doubtful; see the notes after them.", "values": {"refractive_index_at_long_wavelengths": 1.61, "electronic_permittivity": 2.61, "refractive_index_at_589_nm": 1.63, "refractive_index_at_589_nm_by_polarisation": {"at 24° from a": 1.59, "along b": 1.65, "at 30° from c": 1.66}, "birefringence_at_long_wavelengths": 0.07, "birefringence_at_589_nm": 0.072, "abbe_number": 57, "onset_of_direct_absorption_at_1_per_μm_eV": 6.21, "onset_above_band_gap_eV": 0.1, "onset_of_direct_absorption_at_10_per_μm_eV": 6.84, "direct_absorption_at_589_nm_per_μm": 0, "efficiency_of_an_ideal_solar_cell_0.5_μm_thick_by_direct_absorption_percent": 0.0}, "structure": {"cell": {"a": 8.031, "b": 5.339, "c": 17.304, "beta": 95.26}, "sites": [["C", "4e", 0.1548, 0.0516, 0.2392], ["C", "4e", 0.2304, 0.0331, 0.3217], ["C", "4e", 0.2417, 0.2168, 0.052], ["C", "4e", 0.313, 0.7253, 0.8281], ["C", "4e", 0.3183, 0.6833, 0.2464], ["H", "4e", 0.1085, 0.2498, 0.0386], ["H", "4e", 0.1331, 0.0596, 0.3608], ["H", "4e", 0.2354, 0.6419, 0.3566], ["H", "4e", 0.286, 0.2017, 0.608], ["H", "4e", 0.3145, 0.2131, 0.5063], ["H", "4e", 0.3229, 0.1828, 0.3309], ["H", "4e", 0.4372, 0.7262, 0.8585], ["O", "4e", 0.0552, 0.1972, 0.2084], ["O", "4e", 0.1642, 0.704, 0.6252], ["O", "4e", 0.1865, 0.7275, 0.4894], ["O", "4e", 0.378, 0.4943, 0.2224], ["O", "4e", 0.4478, 0.6624, 0.5759], ["N", "4e", 0.2295, 0.6402, 0.6993], ["S", "4e", 0.2753, 0.6071, 0.5546]], "relaxed_in": "r²SCAN+rVV10", "starting_structure": "a measured one from the Crystallography Open Database"}, "ground_state": {"method": "r²SCAN+rVV10", "program": "dft", "energy_above_hull_meV_per_atom": 295, "magnetic_order": "none"}, "notes_on_the_results": {"notes": ["Every transition is moved up by 1.34 eV, which makes the least direct gap 6.21 eV, as in HSE06. The band gap in HSE06 is 6.10 eV, and without phonons nothing is absorbed between the two.", "The transition across r²SCAN+rVV10's least direct gap, at a point near k = (0.41, 0.43, −0.1), is weak: its Kane energy 2|p|²/m is 0.05 eV, as a mean over polarisations. Several states lie at each end, and the Kane energy is summed over those at one end. The first transition at that point whose mean Kane energy is 1 eV or more lies 0.76 eV higher.", "Some polarisation reaches 1 per μm at 6.21 eV, but from 6.62 to 6.79 eV none does, and only at 6.87 eV do they all. The first polarisation lies at 9° from a and the last along c, 77° apart. In between, the strongest absorption falls back to 0.42 per μm, at 6.49 eV.", "Up to 13 eV, the mean ε₂, smoothed by 0.1 eV, has 5 peaks, of which the lowest in energy and the most prominent are 3.3 at 7.2 eV, 1.7 at 8.3 eV, 2.6 at 11.1 eV and 2.7 at 12.1 eV.", "A weaker band lies below the main absorption, and the onset at 1 per μm may be either's.", "The remaining notes are on the crystal's structure and ground state.", "Another structure of this formula, in space group P2_1/c too, made of separate C₅H₆ON and HSO₄ groups, lies 139 meV per atom below the crystal."]}, "run_times": {"this_property": ["HSE06 single point with band energies (76 atoms, 8 k-points, bands at 7 k-points): 49 s on 32 vCPUs (Intel Xeon).", "r²SCAN+rVV10 single point with independent-particle optics (76 atoms, 24 k-points, 12-point k-mesh for the optics, 317 bands, k·p interpolation between the k-points): 69 s on 16 vCPUs (Intel Xeon).", "r²SCAN+rVV10 single point with independent-particle optics (76 atoms, 24 k-points, 1 k-point for the optics, 122 empty bands): 53 s on 16 vCPUs (Intel Xeon).", "Together these used 59 vCPU-minutes."]}}